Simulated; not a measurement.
{"formula": "Ba3AlAs3", "space_group": "Cmce", "property": "refractive index and optical absorption", "method": {"name": "r²SCAN+rVV10 by independent particles, moved to HSE06's gap, without excitons, local fields, phonons or spin–orbit coupling", "program": "dft", "known_error": "In our tests on 54 crystals with direct gaps over 1.2 eV, it missed the refractive index measured below the gap by 3% on average, while Abbe numbers were about a quarter too high, and absorption near the edge was often only half the measured."}, "notes": ["The onsets share the error of HSE06's gap. In our tests on 150 semiconductors to which it gave 1 to 4 eV, HSE06 missed the measured gap by 0.3 eV on average, and was up to about 1 eV too narrow in ionic ones."], "caution": "The crystal's structure or ground state is in some doubt; see the notes after the results.", "values": {"refractive_index_at_long_wavelengths": 2.89, "electronic_permittivity": 8.34, "refractive_index_at_589_nm": 3.39, "refractive_index_at_589_nm_by_polarisation": {"along a": 3.42, "along b": 3.39, "along c": 3.36}, "birefringence_at_long_wavelengths": 0.118, "birefringence_at_589_nm": 0.058, "abbe_number": null, "onset_of_direct_absorption_at_1_per_μm_eV": 1.4, "onset_above_band_gap_eV": 0.15, "onset_of_direct_absorption_at_10_per_μm_eV": 2.01, "direct_absorption_at_589_nm_per_μm": 11, "efficiency_of_an_ideal_solar_cell_0.5_μm_thick_by_direct_absorption_percent": 27.9}, "structure": {"cell": {"a": 19.843, "b": 6.876, "c": 13.301}, "sites": [["Ba", "8f", 0, 0.1682, 0.1538], ["Ba", "16g", 0.1756, 0.1862, 0.87], ["Al", "8d", 0.4173, 0, 0], ["As", "8f", 0, 0.2043, 0.4046], ["As", "16g", 0.1564, 0.19, 0.6181]], "relaxed_in": "r²SCAN+rVV10", "starting_structure": "a measured one from the Crystallography Open Database"}, "ground_state": {"method": "r²SCAN+rVV10", "program": "dft", "energy_above_hull_meV_per_atom": 0, "magnetic_order": "none"}, "notes_on_the_results": {"notes": ["Every transition is moved up by 0.35 eV, which makes the least direct gap 1.29 eV, as in HSE06. The band gap in HSE06 is 1.25 eV, and without phonons nothing is absorbed between the two.", "The transition across r²SCAN+rVV10's least direct gap, at Γ, is weak: its Kane energy 2|p|²/m is 0.04 eV, as a mean over polarisations (0.00 along a, 0.12 along b and 0.00 along c). That is summed over the 2 transitions within about 0.03 eV of the lowest. The first transition at that point whose mean Kane energy is 1 eV or more lies 0.67 eV higher.", "Some polarisation reaches 1 per μm at 1.36 eV, and at 1.59 eV all of them do, a spread of 0.23 eV. By axis, it is first reached at 1.59 eV along a, 1.51 eV along b and 1.36 eV along c.", "Up to 8 eV, the mean ε₂, smoothed, has a peak of 11 at 4.6 eV.", "Light of 589 nm lies above the direct gap, so the index there is the real part of a complex one, which we haven't tested and which can change fast with the wavelength. The mean index doesn't rise from 656 nm to 486, where it is 3.39 and 3.25, so it has no Abbe number.", "Sunlight (AM1.5G) offers 37.8 mA/cm² above the band gap of 1.25 eV, of which a film 500 nm thick on a mirror, with no reflection at its front, absorbs 32.0. With only the radiative loss of a perfect absorber with that gap, a film's efficiency would be 27.9%.", "The remaining notes are on the crystal's structure and ground state.", "Learned potentials relaxed some other structures of this formula and put them higher, and DFT didn't calculate them, so one may still be lower.", "At its size, the gap in r²SCAN+rVV10 is typically 20 to 40% too narrow, by our tests, and can be under half the real one."]}, "run_times": {"this_property": ["HSE06 single point with band energies (28 atoms, 12 k-points, bands at 3 k-points): 47 s on 32 vCPUs (AMD EPYC).", "r²SCAN+rVV10 single point with independent-particle optics, 2 runs (28 atoms, 45 k-points): 44 s (1 k-point for the optics, 105 empty bands) and 18 min (216 empty bands) on 16 vCPUs (AMD EPYC).", "Together these used 5.5 vCPU-hours."]}}